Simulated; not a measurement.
{"formula": "Ta3O6N", "space_group": "Cm", "property": "surface energy and band edges", "of": {"face": "(0 0 1)", "terminations": ["ON, with N at 0.09 Å beneath it as cut", "2 O, with N at 0.10 Å beneath it as cut"]}, "method": {"name": "r²SCAN on a slab", "program": "dft"}, "notes": ["The cut breaks 7.5 Ta–N (2.15 to 2.31 Å) and 7.5 Ta–O (2.23 to 2.30 Å) bonds per nm², for the two new faces together.", "The slab's two sides differ, so its energy and stress are their means, and any pair of numbers is in the order of the terminations.", "The slab is bare and stoichiometric. A learned potential (PET-OMat) chose its cut.", "The values leave out spin–orbit coupling.", "The remaining notes are on the crystal's structure and ground state.", "The gap in r²SCAN is typically 20 to 30% too narrow, by our tests."], "caution": "Some of these results are doubtful; see the notes after them.", "values": {"mean_surface_energy_J_per_m2": null, "ionisation_energy_eV": null, "electron_affinity_eV": null}, "structure": {"cell": {"a": 20.724, "b": 3.855, "c": 11.924, "beta": 120}, "sites": [["Ta", "2a", 0, 0, 0], ["Ta", "2a", 0.0238, 0, 0.7457], ["Ta", "2a", 0.1027, 0, 0.3717], ["Ta", "2a", 0.2098, 0, 0.7411], ["Ta", "2a", 0.6284, 0, 0.0036], ["Ta", "2a", 0.7354, 0, 0.3705], ["Ta", "2a", 0.8113, 0, 0.0002], ["Ta", "2a", 0.8391, 0, 0.7391], ["Ta", "2a", 0.9199, 0, 0.373], ["O", "2a", 0.0184, 0, 0.3846], ["O", "2a", 0.0474, 0, 0.1844], ["O", "2a", 0.1269, 0, 0.7587], ["O", "2a", 0.1661, 0, 0.5629], ["O", "2a", 0.2104, 0, 0.37], ["O", "2a", 0.2946, 0, 0.9596], ["O", "2a", 0.3216, 0, 0.7477], ["O", "2a", 0.4187, 0, 0.3721], ["O", "2a", 0.5175, 0, 0.0019], ["O", "2a", 0.5477, 0, 0.7915], ["O", "2a", 0.6287, 0, 0.3742], ["O", "2a", 0.6715, 0, 0.1816], ["O", "2a", 0.7153, 0, 0.9959], ["O", "2a", 0.7904, 0, 0.559], ["O", "2a", 0.8199, 0, 0.3586], ["O", "2a", 0.8718, 0, 0.1776], ["O", "2a", 0.8957, 0, 0.9591], ["O", "2a", 0.9689, 0, 0.5671], ["N", "2a", 0.0923, 0, 0.969], ["N", "2a", 0.7481, 0, 0.7832], ["N", "2a", 0.9438, 0, 0.7915]], "relaxed_in": "r²SCAN", "starting_structure": "a calculated one from the Materials Project", "slab": {"atoms": 60, "thickness_A": 20.7, "surface_cell": {"a": 3.85, "b": 10.54, "gamma": 100.5}}}, "ground_state": {"method": "r²SCAN", "program": "dft", "energy_above_hull_meV_per_atom": 9, "magnetic_order": "none"}, "notes_on_the_results": {"notes": ["As cut, the slab has an electric field inside, from a polar cut or from charge that passes between its sides, and it wasn't relaxed. Another termination of this face needn't have one. Such a field tilts a slab's levels, and makes its energy depend on its thickness. So its figures are unreliable, and none is given as a value."], "on_the_method": {"known_error": "None applies, since it gives no value."}}, "run_times": {"this_property": ["The learned potential PET-OMat, first guess at the structure, which DFT may not use (30 atoms): 15 s on 4 vCPUs (AMD EPYC).", "The learned potential PET-OMat, screening and relaxations of candidate slabs, 8 runs: from 7 s (at most 128 atoms) to 13 min (at most 128 atoms, 12 faces) on 16 vCPUs, summing to 34 min.", "r²SCAN single point, 15 runs: from 35 s (60 atoms, 12 k-points, cell with vacuum) to 14 min (150 atoms, 30 k-points, cell with vacuum) on 16 vCPUs (Intel Xeon), summing to 69 min.", "r²SCAN single point (30 atoms, 36 k-points): 64 s on 4 vCPUs (Intel Xeon).", "r²SCAN single point (240 atoms, 30 k-points, cell with vacuum): 28 min on 32 vCPUs (Intel Xeon).", "r²SCAN single point, 3 runs (30 atoms): from 28 s (36 k-points) to 99 s (28 k-points) on 4 vCPUs, summing to 2.8 min.", "r²SCAN single point, 2 runs: 2.0 min (180 atoms, 4 k-points, cell with vacuum) and 2.4 min (30 atoms, 525 k-points) on 16 vCPUs.", "r²SCAN relaxation in a fixed cell (180 atoms, 2 k-points, cell with vacuum, 7 steps): 2.0 min on 16 vCPUs (AMD EPYC).", "r²SCAN relaxation in a fixed cell (270 atoms, 2 k-points, cell with vacuum, 9 steps): 3.0 min on 16 vCPUs (Intel Xeon).", "r²SCAN single point with band energies (270 atoms, 4 k-points, bands at 10 k-points, cell with vacuum): 9.0 min on 16 vCPUs (Intel Xeon).", "r²SCAN single point with band energies, 2 runs (30 atoms, 24 k-points, bands at 1 k-point): 33 to 40 s each on 4 vCPUs (Intel Xeon).", "HSE06 single point (30 atoms, 24 k-points): 46 s on 16 vCPUs (AMD EPYC).", "HSE06 single point (180 atoms, 2 k-points, cell with vacuum): 7.4 min on 16 vCPUs (Intel Xeon).", "Together these used 50 vCPU-hours.", "These runs were for 6 cuts of its faces together."]}}